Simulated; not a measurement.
{"formula": "Mg4PdCu3", "space_group": "P4/mmm", "property": "relaxed structure and formation energy", "method": {"name": "r²SCAN", "program": "dft", "known_error": "On alloys and other crystals with few anions or none in our tests, it missed measured formation enthalpies by 0.05 eV per atom and volumes by 1.5% on average. Its competing phases and elements may have used any of our builds. Put on one zero, their energies agreed within 0.13 meV per atom in nine of ten, but about one magnetic run in fifty ended in another state."}, "notes": ["A learned potential took the relaxation's first steps, and DFT finished it. No distortion of lower symmetry was looked for, except any that an order of spins or orbitals brings, so the crystal may be unstable against one.", "The hull is built from a list of measured and predicted phases of these elements, in the same method. Most of those were relaxed by a learned potential and then loosely by DFT, which in a few left the potential's cell as it was.", "In our tests the cohesive energies of 22 transition metals missed by 0.4 eV per atom on average, and a compound carries its elements' errors in proportion.", "The states at the Fermi level are averaged over about 0.1 eV.", "A label such as Cu1 counts that element's sites, in the structure's order.", "The formation energy is relative to hcp Mg, fcc Pd (ferromagnetic in r²SCAN, unlike the real metal; the moments lower that metal by about 10 meV per Pd atom) and fcc Cu.", "Our list of phases has no other structure of this formula, so none was compared."], "structure": {"cell": {"a": 4.411, "c": 6.31}, "sites": [["Mg", "4i", 0, 0.5, 0.251], ["Pd", "1a", 0, 0, 0], ["Cu", "1b", 0, 0, 0.5], ["Cu", "1c", 0.5, 0.5, 0], ["Cu", "1d", 0.5, 0.5, 0.5]], "relaxed_in": "r²SCAN", "before_relaxation": {"source": "a calculated one from the Alexandria database", "space_group": "P4/mmm", "cell": {"a": 4.385, "c": 6.58}, "sites": [["Mg", "4i", 0, 0.5, 0.2505], ["Pd", "1a", 0, 0, 0], ["Cu", "1b", 0, 0, 0.5], ["Cu", "1c", 0.5, 0.5, 0], ["Cu", "1d", 0.5, 0.5, 0.5]]}}, "values": {"formation_energy_eV_per_atom": -0.227, "energy_above_hull_meV_per_atom": 48, "cohesive_energy_eV_per_atom": 3.06, "band_gap_eV": 0.0, "states_at_fermi_level_per_eV_per_atom": 0.3, "unenhanced_sommerfeld_coefficient_mJ_per_K2_per_mol_of_atoms": 0.7, "density_g_per_cm3": 5.33, "volume_Å3_per_atom": 15.35, "magnetic_order": "none", "dimensions_of_bonding": 3, "is_polar": false, "nearest_neighbours_Å": {"Mg–Cu": 2.71, "Mg–Pd": 2.72}, "neighbours": {"Mg": "6 Cu (4 at 2.71 and 2 at 2.72 Å), 2 Pd at 2.72 Å and 6 Mg (4 at 3.12, 1 at 3.14 and 1 at 3.17 Å)", "Pd": "8 Mg at 2.72 Å and 6 Cu (4 at 3.12 and 2 at 3.16 Å)", "Cu1": "8 Mg at 2.71 Å, 4 Cu at 3.12 Å and 2 Pd at 3.16 Å", "Cu2": "8 Mg at 2.72 Å, 4 Pd at 3.12 Å and 2 Cu at 3.16 Å", "Cu3": "8 Mg at 2.71 Å and 6 Cu (4 at 3.12 and 2 at 3.16 Å)"}, "lowest_mixture_of_other_formulas": [{"formula": "MgCu2", "space_group": "Fd-3m", "share_of_atoms": 0.562, "formation_energy_eV_per_atom": -0.126, "structure_is_from": "the Materials Project"}, {"formula": "Mg5Pd2", "space_group": "P6_3/mmc", "share_of_atoms": 0.438, "formation_energy_eV_per_atom": -0.468, "structure_is_from": "the Materials Project"}], "energy_above_that_mixture_meV_per_atom": 48}, "notes_on_the_results": {"notes": ["No lower state came from starting with parallel spins."]}, "run_times": {"relaxation_and_ground_state": ["The learned potential PET-MAD, first guess at the structure, which DFT may not use (8 atoms): 14 s on 4 vCPUs (AMD EPYC).", "r²SCAN single point, 5 runs (8 atoms): from 5 s (72 k-points, spin-polarised) to 16 s (720 k-points) on 4 vCPUs (AMD EPYC), summing to 52 s.", "r²SCAN relaxation (8 atoms, 294 k-points, 5 steps): 14 s on 4 vCPUs (AMD EPYC).", "r²SCAN relaxation (8 atoms, 720 k-points, 8 steps): 16 s on 16 vCPUs (AMD EPYC).", "r²SCAN single point with band energies (8 atoms, 392 k-points, bands at 186 k-points): 8 s on 4 vCPUs (AMD EPYC).", "Together these used 10 vCPU-minutes."]}}